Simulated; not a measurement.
{"fragment": "CH3F", "formula": "CH3F", "face": "θ-CuAl₂(001)", "about": "Part of a network of reactions for the thermal atomic layer deposition of CuAl2 on itself. The slab was cut from the crystal at rev-vdW-DF2's lattice (a = 6.044, c = 4.870 Å), and is 7.1 Å thick, with its lowest 55% of atoms held and Al outermost. In rev-vdW-DF2 it had the lowest surface energy of 29 endings of 9 low-index faces that aren't polar, each in its smallest cell, at chemical potentials midway between those of the film's equilibria with its two neighbouring solids. In rev-vdW-DF2's tests of this slab with Cl, CO and an adatom, a finer k-mesh than the energies' moved an energy of adsorption by up to 0.07 eV (5.8%), a wider cell (where the site was the same) by 0.02 eV (1.8%), and more held layers by 0.10 eV (8.0%), where the percentages are of those energies' mean size. The film is taken to be this form of the crystal, though it may grow in another, or be amorphous.", "method": "Plane-wave PAW DFT. rev-vdW-DF2 made the structures and vibrations, from starts that learned potentials proposed, and r²SCAN+rVV10, optB88-vdW and RPBE are single points on those structures. optB88-vdW is close kin to rev-vdW-DF2, so their agreement shows little, and RPBE has no dispersion, so it binds large fragments too weakly. A star marks what is adsorbed. Each fragment is alone in its cell on a clean face, where a film that grows is crowded and rough. Energies are electronic, with no zero-point energy unless they say so. The slab is Al64Cu24, with its lowest 48 atoms held, in a cell of 1.46 nm² by 25 Å, with a dipole correction. Its k-mesh is 3×3 for structures and 3×3 for energies, which are extrapolated from a Gaussian smearing of 0.2 eV. Each energy had a search for lower electronic states. rev-vdW-DF2's also tested for a magnet, and the other methods have spin only where it found one. Free molecules and solids were relaxed in rev-vdW-DF2 too, in cells and meshes of their own, and each method has one cutoff for them and the slab. Atoms count as bonded within 1.22 times the sum of their covalent radii plus 0.1 Å, and hollows of different stacking aren't told apart. Wavenumbers are with the slab held still, so by the reduced mass the stretch of a bond to one of its atoms is too low, by up to about half where that atom is much the lighter.", "search": "The learned potential PET-MAD relaxed 40 starts, which were made by docking it at random sites. It then tried 16 changes to the lowest. Another learned potential relaxed 96 more starts. DFT relaxed 5 of the proposed structures.", "known_errors": ["Against 9 binding energies of H, O and small molecules on Ru, Rh and Ir, derived from measurements, the mean absolute error was 0.33 eV (29% of the mean size) in rev-vdW-DF2, 0.49 (43%) in r²SCAN+rVV10, 0.33 (29%) in optB88-vdW and 0.29 (25%) in RPBE. In rev-vdW-DF2, all of them were too strong. RPBE's error is mostly that of NH₃ and two alkanes, which it binds too weakly or not at all. In rev-vdW-DF2, 7 differences between them of over 0.2 eV (0.61 on average) were 25% off, and 100% had the right sign. So rev-vdW-DF2 missed our pass mark (0.2 eV and 25%, with differences under 50% off and 85% right in sign). Trends between faces are barely tested. No measured case had a halogen, a precursor or a large ligand, or was on Mo or a compound.", "A random 75 early fragments were searched again, about three times as hard and from another seed. In rev-vdW-DF2 that found a state over 0.1 eV lower (3% of a mean formation energy) in 6 of them, by at most 0.8 eV. The larger ones among them had had about 50 to 65 starts on PET-MAD, where later ones have 112."], "adsorption_energy_eV": {"reaction": "CH3F(g) → CH3F*", "rev-vdW-DF2": -0.24, "r²SCAN+rVV10": -0.29, "optB88-vdW": -0.27, "RPBE": 0.09, "range": "0.38 eV, 171% of their mean size (0.05 eV without RPBE)", "signs": "differ, but only by RPBE's"}, "formation_energy_eV": {"reaction": "CH4(g) + HF(g) → CH3F* + H2(g)", "rev-vdW-DF2": 0.88, "r²SCAN+rVV10": 0.91, "optB88-vdW": 0.8, "RPBE": 1.3, "range": "0.50 eV, 51% of their mean size (0.11 eV without RPBE)", "signs": "agree"}, "desorption": {"about": "Whole, by detailed balance with an ideal gas, assuming that every collision sticks with no barrier, on 15 sites a nm². It may react sooner. The adsorbate's atoms vibrate harmonically on a rigid slab, with imaginary modes and those under 50 cm⁻¹ raised to that, which understates the entropy of what is loosely bound.", "°C": [200, 300, 400], "rev-vdW-DF2_zero_point_change_on_adsorbing_eV": 0.02, "free_energy_of_adsorption_at_10_Pa_eV": {"rev-vdW-DF2": [0.77, 0.96, 1.15], "r²SCAN+rVV10": [0.71, 0.91, 1.1], "optB88-vdW": [0.73, 0.92, 1.12]}, "log10_rate_constant_per_s": {"rev-vdW-DF2": [12.3, 12.6, 12.7], "r²SCAN+rVV10": [11.7, 12.1, 12.3], "optB88-vdW": [11.9, 12.2, 12.4], "range": [0.6, 0.5, 0.4]}, "unbound_at_this_structure_or_too_weakly_bound_for_a_rate_in": ["RPBE"]}, "in_rev-vdW-DF2": {"bonded": "F to 1 Al", "bonds_to_the_slab_Å": {"F5–Al(s)": [2.31]}, "own_bonds_Å": {"C1–H2": 1.1, "C1–H3": 1.09, "C1–H4": 1.1, "C1–F5": 1.43}, "bader_charge_e": -0.1, "bader_charges_e": {"C1": 0.47, "H2": 0.05, "H3": 0.05, "H4": 0.04, "F5": -0.71}, "work_function_eV": {"clean": 4.06, "with_it": 3.6}, "largest_move_of_a_slab_atom_Å": 0.07, "wavenumbers_cm-1": "47 51 64 79 86 146 901 1136 1139 1409 1426 1428 2958 3052 3074", "structure_Å": "C1 0.00 0.00 3.14; H2 0.05 1.03 2.75; H3 -0.40 -0.04 4.15; H4 0.97 -0.50 3.06; F5 -0.92 -0.72 2.31; Al(s) -0.52 -1.07 0.06"}, "run_times": ["a search for a fragment's poses with the learned potential PET-MAD (93 atoms): 167 s on 16 vCPUs (AMD EPYC).", "relaxations with a learned potential, and not DFT (93 atoms): 5 s on one shared H100.", "rev-vdW-DF2 relaxation of a slab, 6 runs (88 to 93 atoms): 45 to 397 s each on 16 vCPUs (AMD EPYC).", "rev-vdW-DF2 single point on a slab, with a search for lower electronic states, 3 runs (88 to 93 atoms): 29 to 382 s each on 16 vCPUs (AMD EPYC).", "r²SCAN+rVV10 single point on a slab, with a search for lower electronic states, 2 runs (88 to 93 atoms): 112 to 210 s each on 16 vCPUs (AMD EPYC).", "optB88-vdW single point on a slab, with a search for lower electronic states, 2 runs (88 to 93 atoms): 32 to 73 s each on 16 vCPUs (AMD EPYC).", "RPBE single point on a slab, with a search for lower electronic states, 2 runs (88 to 93 atoms): 34 to 56 s each on 16 vCPUs (AMD EPYC).", "rev-vdW-DF2 force constants of an adsorbate by finite differences in the DFT code (93 atoms): 1,044 s on 16 vCPUs (AMD EPYC)."]}